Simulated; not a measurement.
{"formula": "RuP", "space_group": "Pnma", "property": "phonon-limited electrical resistivity", "method": {"name": "An attempt at harmonic phonons and their coupling to each spin's electrons by linear response in PBEsol, without spin–orbit coupling", "program": "dft", "known_error": "It leaves out magnons and disorder of the spins, and in our tests it gave 0.24 to 0.79 times the measured resistivities of seven magnets that are ordered at 300 K, and Fe's current a polarisation of 21%, against 77% measured in a film (arXiv:2412.20531)."}, "notes": ["It's in PBEsol since we don't run r²SCAN's linear response on magnets."], "caution": "The crystal's structure or ground state is in some doubt; see the notes after the results.", "structure": {"cell": {"a": 5.527, "b": 3.187, "c": 6.121}, "sites": [["Ru", "4c", 0.0109, 0.25, 0.2068], ["P", "4c", 0.3101, 0.25, 0.9338]], "relaxed_in": "r²SCAN", "starting_structure": "a calculated one from the Materials Project"}, "values": {"resistivity_300K_microohm_cm": null}, "ground_state": {"method": "r²SCAN", "program": "dft", "energy_above_hull_meV_per_atom": 0, "magnetic_order": "antiferromagnetic"}, "notes_on_the_results": {"notes": ["No value is given. PBEsol loses its moments, so the response would be of another state than the ground state's. Either state may be the real one.", "The remaining notes are on the crystal's structure and ground state.", "DFT often gives a metal weak moments that the real one lacks, so this one's may not be real."]}, "run_times": {"this_property": ["PBEsol single point, 3 runs (8 atoms): from 5 s (90 k-points, spin-polarised) to 52 s (840 k-points, spin-polarised) on 4 vCPUs, summing to 70 s.", "PBEsol relaxation (8 atoms, 360 k-points, spin-polarised, 8 steps): 23 s on 16 vCPUs (Intel Xeon).", "Together these used 11 vCPU-minutes."]}}